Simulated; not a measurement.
{"formula": "ZnBeS2", "space_group": "Pna2_1", "property": "band gap under pressure", "method": {"name": "r²SCAN, from cells of slightly less and more volume with the shape and atoms relaxed, at 0 K", "program": "dft", "known_error": "In our tests of r²SCAN on nine mostly stiff crystals without moments, the gap's dE/d ln V was on average 1.0 eV from the measured one and its dE/dP 7 meV per GPa, though a soft crystal's error per GPa can be many times that."}, "notes": ["The remaining notes are on the crystal's structure and ground state.", "The gap in r²SCAN is typically 20 to 30% too narrow, by our tests."], "caution": "Some of these results are doubtful; see the notes after them.", "structure": {"cell": {"a": 6.238, "b": 7.251, "c": 5.95}, "sites": [["Zn", "4a", 0.0877, 0.1239, 0], ["Be", "4a", 0.077, 0.6255, 0.0015], ["S", "4a", 0.0669, 0.6096, 0.6447], ["S", "4a", 0.0988, 0.1404, 0.6093]], "relaxed_in": "r²SCAN", "starting_structure": "a calculated one from the Alexandria database"}, "values": {"gap_slope_with_pressure_meV_per_GPa": -0.8, "gap_slope_with_log_volume_eV": 0.07, "least_direct_gap_slope_with_log_volume_eV": null, "hydrostatic_bulk_modulus_GPa": 87.2}, "ground_state": {"method": "r²SCAN", "program": "dft", "energy_above_hull_meV_per_atom": 14, "band_gap_eV": 4.03, "magnetic_order": "none"}, "notes_on_the_results": {"notes": ["With 2% less and more volume (steps of 0.02 in ln V), and the shape and atoms relaxed, the pressure changes by +1.81 and −1.67 GPa, which is a bulk modulus of 87.2 GPa. Each 1% of volume changes a by 0.35%, b by 0.34% and c by 0.31%.", "The r²SCAN gap changes by −3 meV when squeezed and by 0 meV when stretched, so dE/d ln V is 0.07 eV and dE/dP is −0.8 meV per GPa. The two sides differ, so that slope is rough.", "The least direct gap changes by −19 meV when squeezed and by −7 meV when stretched. Those make no single slope. The squeezed side alone gives a dE/d ln V of 0.93 eV and the stretched side −0.35, and neither counts as a result.", "A slope of under 1 eV in the volume is within the method's error, so even its sign is unsure."]}, "run_times": {"this_property": ["r²SCAN relaxation in a fixed cell, 6 runs (16 atoms, 150 k-points): from 9 s (1 step) to 21 s (4 steps) on 16 vCPUs (AMD EPYC), summing to 89 s.", "r²SCAN single point with band energies, 3 runs (16 atoms, 36 k-points, bands at 49 k-points): 9 to 10 s each on 16 vCPUs (AMD EPYC), summing to 29 s.", "Together these used 31 vCPU-minutes."]}}